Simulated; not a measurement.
{"formula": "Mn2Sb3", "space_group": "R-3c", "property": "Mössbauer parameters", "of": {"nucleus": "121Sb"}, "method": {"name": "r²SCAN", "program": "dft", "known_error": "In our tests its isomer shifts missed 16 measured ones by 0.5 mm/s on average, and its quadrupole couplings missed 83 measured ones of various elements, three of them Sb's, by 10% in the median."}, "notes": ["The parameters are for atoms at rest. Velocities are for the γ ray of 37.13 keV. The coupling is eQVzz, for the ground level's tabulated quadrupole moment Q of −543 mb (Stone, IAEA, INDC(NDS)-0833, 2021).", "The hyperfine field rests on the calculated magnetic order, leaves out its orbital and dipolar parts, and isn't given as a value. At Sb in Pd₂MnSb it was 15% too large (Phys. Rev. C 13, OSTI 7362589).", "The isomer shift is against InSb, from the density at the nucleus by a straight line that is fitted to the measured shifts of 16 sites. In our tests that line put InSb itself at +0.47 mm/s, and not at zero. How well it ranks similar crystals hasn't been tested.", "Spin–orbit coupling is left out, which can move the gradients at and beside Sb. In our tests it moved some heavy elements' by next to nothing, and Bi's in Bi₂Se₃ by over half.", "The gradients are those of the magnetic state, whose order, uneven filling of the orbitals or slight distortion can give a site a gradient or an asymmetry that the structure's symmetry forbids.", "A range runs over a site's atoms, which the magnetic state makes differ.", "The remaining notes are on the crystal's structure and ground state.", "r²SCAN can give a metal moments that are too large, or that the real one lacks, and can choose the wrong order.", "r²SCAN's large moments on Mn made several metals' volumes over 5% too large in our tests."], "caution": "The crystal's structure or ground state is in some doubt; see the notes after the results.", "values": {"sites": {"Sb": {"isomer_shift_mm_per_s": {"from": -0.96, "to": -0.43}, "quadrupole_coupling_mm_per_s": {"from": -10.61, "to": -8.35}, "Vzz_1e21_V_per_m2": {"from": 19.0, "to": 24.2}, "asymmetry": {"from": 0.26, "to": 0.6}, "contact_hyperfine_field_T": null}}}, "structure": {"cell": {"a": 7.024, "c": 16.419}, "sites": [["Mn", "12c", 0, 0, 0.1633], ["Sb", "18e", 0.3371, 0, 0.25]], "relaxed_in": "r²SCAN", "starting_structure": "a calculated one from the Alexandria database"}, "ground_state": {"method": "r²SCAN", "program": "dft", "energy_above_hull_meV_per_atom": 118, "magnetic_order": "antiferromagnetic"}, "notes_on_the_results": {"notes": ["At Sb the calculation gives a contact hyperfine field of size 0.0 to 23.4 T.", "By Löwdin's projections, Sb's valence shell holds 1.79 s and 3.58 p electrons, of which the p orbital along the axis of Vzz holds 1.05 electrons, and the two across it 1.26 each on average. These counts move charge from anions to cations, so they compare only between sites with like neighbours, and to about 0.03 electron. In our tests such counts followed large changes of a gradient, but not always those of about 10%. In a few test crystals an s electron was worth about −19 mm/s of shift, and a p electron +1.", "The remaining notes are on the crystal's structure and ground state.", "In its magnetic order, a distortion shifts atoms by up to 0.02 Å, which is averaged out in the structure that is given."]}, "run_times": {"this_property": ["r²SCAN single point with electric field gradients, 2 runs (20 atoms, spin-polarised): 34 s (196 k-points) and 80 s (500 k-points) on 16 vCPUs (AMD EPYC).", "r²SCAN single point (20 atoms, 196 k-points, spin-polarised): 48 s on 16 vCPUs (AMD EPYC).", "Together these used 43 vCPU-minutes."]}}